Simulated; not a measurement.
{"step": "COOH* → CO2* + H*", "face": "Ti₅Si₃(0001)", "about": "Part of a network of reactions for the thermal atomic layer deposition of Ti5Si3 on itself. The slab was cut from the crystal at rev-vdW-DF2's lattice (a = 7.444, c = 5.105 Å), and is 7.7 Å thick, with its lowest 53% of atoms held and Si and Ti outermost. In rev-vdW-DF2 it had the lowest surface energy of 13 endings of 3 low-index faces that aren't polar, each in its smallest cell, at chemical potentials midway between those of the film's equilibria with its two neighbouring solids. It's a magnet in rev-vdW-DF2, with up to 0.3 μB on an atom, and the learned potentials that proposed its structures take no spin. In rev-vdW-DF2's tests of this slab with Cl, CO and an adatom, a finer k-mesh than the energies' moved an energy of adsorption by up to 0.005 eV (0.2%), and more held layers by 0.08 eV (3.8%), where the percentages are of those energies' mean size. The moments lie in the slab's held underside, and the calculated crystal has none. They vary by a few μB a cell with the method and the k-mesh, at little cost in energy. r²SCAN+rVV10 would make the clean slab a stronger magnet, and 10 meV an atom lower than without spin, but that state isn't used.", "method": "Plane-wave PAW DFT in our DFT code. rev-vdW-DF2 made the structures and vibrations, from starts that learned potentials proposed, and r²SCAN+rVV10, optB88-vdW and RPBE are single points on those structures. optB88-vdW is close kin to rev-vdW-DF2, so their agreement shows little, and RPBE has no dispersion, so it binds large fragments too weakly. A star marks what is adsorbed. Each fragment is alone in its cell on a clean face, where a film that grows is crowded and rough. Energies are electronic, with no zero-point energy unless they say so. The slab is Ti54Si36, with its lowest 48 atoms held, in a cell of 1.44 nm² by 25 Å, with a dipole correction. Its k-mesh is 2×2 shifted for structures and 3×3 shifted for energies, which are extrapolated from a Gaussian smearing of 0.2 eV. Each energy had a search for lower electronic states. rev-vdW-DF2's also tested for a magnet, and the other methods have spin only where it found one. Wavenumbers are with the slab held still, so by the reduced mass the stretch of a bond to one of its atoms is too low, by up to about half where that atom is much the lighter. Reactants and products are each at their lowest found, and apart, from runs that aren't among those timed here. Atoms count as bonded within 1.22 times the sum of their covalent radii plus 0.1 Å, and hollows of different stacking aren't told apart.", "search": "The learned potential PET-MAD began 18 scans and 40 guesses with the bonds half made, and refined the lowest, which it also tried at 24 other places. Another learned potential climbed from 32 copies of the lowest tops. DFT tried 3 of the lowest paths, and a lower one may exist. Moves between sites and conformers are taken to be faster than the step. One calculator jumped between all these structures, which is the likely cause of any warning on its trajectory's energy.", "known_errors": ["Against 15 barriers of small molecules on Ru, Rh, Ir and NiAl, derived from measurements (three are those of functionals that match molecular beams, one of them RPBE), the mean absolute error was 0.41 eV (46% of the mean size) in rev-vdW-DF2, 0.50 (55%) in r²SCAN+rVV10, 0.35 (39%) in optB88-vdW and 0.16 (18%) in RPBE. On average rev-vdW-DF2 put the 7 from the gas 0.56 eV (77%) too low, the 5 splittings on the surface 0.29 eV (31%) too low and the 3 recombinations 0.28 eV (22%) too high. In rev-vdW-DF2, 29 differences between them of over 0.2 eV (0.87 on average) were 58% off, and 86% had the right sign. So rev-vdW-DF2 missed our pass mark (0.2 eV and 25%, with differences under 50% off and 85% right in sign). RPBE met it. Trends between faces are barely tested. No measured case had a halogen, a precursor or a large ligand, or was on Mo or a silicide.", "A random 162 steps were searched again on PET-MAD alone, about three times as hard and from another seed. In rev-vdW-DF2 its top was over 0.1 eV lower (about 14% of a typical barrier) in 24, and that much higher in 11. Only 10 of the lower ones were converged saddles that lead to the products, and those were at most 0.5 eV lower.", "As a test of the program alone, VASP made r²SCAN+rVV10 single points on the same structures for 1099 steps of smaller fragments without spin. Its barriers differed from our DFT code's by a mean 0.004 eV (0.6% of their mean size), and by at most 0.03."], "outcome": "The top is a saddle that was converged on DFT's forces, with a negative curvature along its mode. DFT relaxations from its two sides gave the structures before and after it. Those could stop at 0.05 eV/Å, so either may be a shelf and no true minimum.", "top_above_the_reactants_eV": {"rev-vdW-DF2": 0.79, "r²SCAN+rVV10": 0.78, "optB88-vdW": 0.79, "RPBE": 0.56, "range": "0.23 eV, 32% of their mean size (0.01 eV without RPBE)"}, "reaction_energy_eV": {"rev-vdW-DF2": -1.61, "r²SCAN+rVV10": -1.76, "optB88-vdW": -1.66, "RPBE": -1.8, "range": "0.19 eV, 11% of their mean size (0.15 eV without RPBE)", "signs": "agree"}, "rates": {"about": "By transition-state theory, at kT/h over the highest in free energy of the top and the two sides, with no tunnelling, diffusion or count of equivalent paths. Where two fragments meet, a constant is per site, and is to be multiplied by both coverages. The adsorbate's atoms vibrate harmonically on a rigid slab, with imaginary modes and those under 50 cm⁻¹ raised to that, which understates the entropy of what is loosely bound.", "°C": [200, 300, 400], "forward": {"rev-vdW-DF2_zero_point_change_to_the_top_eV": -0.16, "rev-vdW-DF2_prefactor_over_the_top_at_300_°C_per_s": "8.7e+12", "log10_rate_constant_per_s": {"rev-vdW-DF2": [6.3, 7.5, 8.3], "r²SCAN+rVV10": [6.3, 7.5, 8.4], "optB88-vdW": [6.3, 7.5, 8.3], "RPBE": [8.7, 9.5, 10.0], "range": [2.4, 2.0, 1.7], "range_without_RPBE": [0.0, 0.0, 0.1]}}, "backward": {"rev-vdW-DF2_zero_point_change_to_the_top_eV": -0.08, "rev-vdW-DF2_prefactor_over_the_top_at_300_°C_per_s": "1.7e+13", "log10_rate_constant_per_s": {"rev-vdW-DF2": [-11.5, -7.1, -4.0], "r²SCAN+rVV10": [-13.2, -8.5, -5.2], "optB88-vdW": [-12.1, -7.6, -4.5], "RPBE": [-11.1, -6.8, -3.8], "range": [2.1, 1.7, 1.4], "range_without_RPBE": [1.7, 1.4, 1.2]}}}, "in_rev-vdW-DF2": {"apart": {"COOH*": "O to 3 Ti; C to 1 Si and 2 Ti", "H*": "H to 3 Ti", "CO2*": "O to 1 Ti (×2); C to 2 Ti"}, "along_the_path": {"before": {"eV_against_the_top_on_the_structures_mesh": -0.26, "parting_O3–H4_Å": 1.0, "bonded": "O to 1 Ti; C to 2 Ti"}, "top": {"eV_against_the_top_on_the_structures_mesh": 0.0, "parting_O3–H4_Å": 1.27, "bonded": "O to 1 Ti (×2); C to 2 Ti; H to 1 Si and 1 Ti"}, "after": {"eV_against_the_top_on_the_structures_mesh": -1.27, "parting_O3–H4_Å": 2.41, "bonded": "O to 1 Ti (×2); C to 2 Ti; H to 1 Si and 2 Ti"}}, "at_the_top": {"bonds_to_the_slab_Å": {"O1–Ti(s)": [2.04], "C2–Ti(s)": [2.11, 2.27], "O3–Ti(s)": [2.36], "H4–Si(s)": [1.9], "H4–Ti(s)": [2.06]}, "own_bonds_Å": {"O1–C2": 1.27, "C2–O3": 1.32}, "bader_charge_e": -1.12, "bader_charges_e": {"O1": -1.1, "C2": 0.87, "O3": -1.05, "H4": 0.16}, "work_function_eV": {"clean": 4.54, "with_it": 4.86}, "d_band_centre_of_the_bonded_atoms_when_clean_eV": 0.95, "moment_of_the_cell_μB": {"clean": 2.07, "with_it": 0.28}, "largest_move_of_a_slab_atom_Å": 0.25, "wavenumbers_cm-1": "1346i 98 151 241 281 332 387 688 841 1141 1199 1446", "structure_Å": "O1 0.00 0.00 1.99; C2 0.84 -0.78 1.44; O3 1.54 -1.68 2.10; H4 2.57 -1.81 1.37; Ti(s) -0.25 0.29 -0.02; Ti(s) 1.27 -2.35 -0.14; Si(s) 3.82 -2.05 -0.04"}}, "doubts": ["Some of these results are doubtful; see the notes after them."], "notes_on_the_results": {"doubts": ["COOH* has no spin in r²SCAN+rVV10, which would make the slab a stronger magnet. Its energy includes rev-vdW-DF2's change with spin less the clean slab's, of -0.01 eV.", "COOH* had the program's warning on its electronic state: unconfirmed state.", "H* has no spin in r²SCAN+rVV10, which would make the slab a stronger magnet. Its energy includes rev-vdW-DF2's change with spin less the clean slab's, of -0.03 eV.", "H* had the program's warning on its electronic state: changed order, unconfirmed state.", "CO2* has no spin in r²SCAN+rVV10, which would make the slab a stronger magnet. Its energy includes rev-vdW-DF2's change with spin less the clean slab's, of -0.02 eV.", "CO2* had the program's warning on its electronic state: unconfirmed state.", "The top has no spin in r²SCAN+rVV10, which would make the slab a stronger magnet. Its energy includes rev-vdW-DF2's change with spin less the clean slab's, of -0.02 eV.", "The top had the program's warning on its electronic state: unconfirmed state."]}, "run_times": ["a search for a fragment's poses with the learned potential PET-MAD (94 atoms): 915 s on 16 vCPUs (Intel Xeon).", "a search for a step's saddles with the learned potential PET-MAD (94 atoms): 1,352 s on 16 vCPUs (Intel Xeon).", "rev-vdW-DF2 search for a saddle and its ends in our DFT code, with the learned potential PET-MAD choosing the steps (94 atoms): 9,162 s on 16 vCPUs (Intel Xeon).", "rev-vdW-DF2 relaxation of a slab in our DFT code (90 atoms): 360 s on 16 vCPUs (AMD EPYC).", "rev-vdW-DF2 single point on a slab in our DFT code, with a search for lower electronic states, 5 runs (90 to 94 atoms): 38 to 9,352 s each on 16 vCPUs (AMD EPYC, Intel Xeon).", "r²SCAN+rVV10 single point on a slab in our DFT code, with a search for lower electronic states, 2 runs (90 to 94 atoms): 334 to 350 s each on 16 vCPUs (Intel Xeon).", "optB88-vdW single point on a slab in our DFT code, with a search for lower electronic states, 2 runs (90 to 94 atoms): 889 to 3,522 s each on 16 vCPUs (AMD EPYC, Intel Xeon).", "RPBE single point on a slab in our DFT code, with a search for lower electronic states, 2 runs (90 to 94 atoms): 1,175 to 1,238 s each on 16 vCPUs (AMD EPYC, Intel Xeon).", "searches for saddles and their ends with a learned potential, and not DFT (94 atoms): 19 s on one shared H100.", "rev-vdW-DF2 force constants of an adsorbate by finite differences in our DFT code (94 atoms): 981 s on 16 vCPUs (AMD EPYC)."]}